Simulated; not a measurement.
{"formula": "Ru5PtAl6", "space_group": "Immm", "property": "optical response and colour of a metal", "method": {"name": "r²SCAN", "program": "dft", "known_error": "In our tests on 21 metals, its reflectance near 633 nm missed the measured one by 4 percentage points in the median, but by 19 to 28 in copper, TiN and AuAl₂, and in an earlier test by 38 in VN."}, "notes": ["The spectrum is that of independent particles, without local fields or spin–orbit coupling. The free electrons' damping isn't calculated, but taken as 0.1 eV. The transitions between bands are smeared by 0.1 eV, and their lifetimes, which would smooth peaks and dips, are left out.", "A reflectance is a flat surface's at normal incidence, and the colour is that of its mirror reflection in daylight. They and ε are means over polarisations. The film is free-standing and has that mean ε, and the sunlight is AM1.5G. The sphere is far smaller than the wavelength, and a value for a range is a mean over photon energy. The dip is the lowest clear local minimum from 390 to 750 nm, and its place is only rough.", "The lowest plasmon is taken as the first energy at which ε₁ rises through zero with an ε₂ under 2, or under 5 if that zero is sharp. The strongest peak of energy loss can lie far higher. Over 8 eV ε₁ often grazes zero, so the plasmon can be many eV wide, and another zero could have counted. Its energy hasn't been tested against measurement."], "structure": {"cell": {"a": 4.226, "b": 5.981, "c": 12.669}, "sites": [["Ru", "2a", 0, 0, 0], ["Ru", "4i", 0, 0, 0.338], ["Ru", "4j", 0.5, 0, 0.1679], ["Pt", "2d", 0.5, 0, 0.5], ["Al", "4h", 0, 0.2613, 0.5], ["Al", "8l", 0, 0.2442, 0.1702]], "relaxed_in": "r²SCAN", "starting_structure": "a calculated one from the Alexandria database"}, "values": {"unscreened_plasma_energy_of_free_electrons_eV": 5.59, "least_unscreened_plasma_energy_over_polarisations_eV": 5.07, "polarisation_of_plasmon_and_onset": "along a", "lowest_plasmon_eV": 23.23, "interband_onset_eV": null, "reflectance_percent": {"450 nm": 39, "550 nm": 33, "633 nm": 31, "650 nm": 33}, "permittivity_at_633_nm": {"ε1": 0.71, "ε2": 5.9}, "dip_in_reflectance": {"wavelength_nm": 600, "reflectance_percent": 30}, "interband_ε2": {"0.5 eV": 45, "0.75 eV": 14, "1 eV": 7.4, "1.25 eV": 5.6, "1.5 eV": 4.3, "2 eV": 5.7, "3 eV": 11, "5 eV": 6.4}, "colour_CIELAB": {"L*": 64, "a*": 0, "b*": -8, "C*": 8}, "sunlight_absorbed_by_an_opaque_piece_percent": 39, "daylight_through_a_10_nm_film_percent": 48, "width_of_hyperbolic_range_eV": 0.0, "absorption_of_a_small_sphere_in_water_um2_per_um3": {"400 to 700 nm": 19, "700 to 1350 nm": 11}, "mean_interband_ε2_from_800_to_2500_nm": 11}, "ground_state": {"method": "r²SCAN", "program": "dft", "energy_above_hull_meV_per_atom": 4, "magnetic_order": "none"}, "notes_on_the_results": {"notes": ["The free electrons' plasma energy is 5.59 eV (5.9 along a, 5.8 along b and 5.1 along c). The plasmon is given for light polarised along a, where the crystal conducts best. That polarisation's ε₁ first rises through zero at 1.90 eV, but with an ε₂ of 5.1 that is too damped to count as a plasmon. The lowest zero that is sharp, or has little loss, is the plasmon at 23.23 eV.", "Up to 8 eV, the mean ε₂ of the transitions between bands has a local peak of 11 at 2.9 eV. For light polarised along a, the ε₂ of the transitions between bands is already over 1 at 0.3 eV, the lowest energy that is looked at, so no onset is given. A clear window, in which it stays under 1 just above the plasmon, is looked for only where the plasmon lies under 5 eV.", "At 633 nm, by axis, ε is 0.96 + 5.3i along a, −0.30 + 6.7i along b and 1.5 + 5.7i along c. Depending on the polarisation, it reflects 28% along a, 37% along b and 29% along c, a contrast of 8 points by the unrounded values.", "Between 0.5 and 5 eV, a small sphere of it in water absorbs with its most prominent peak at 1.73 eV, where its cross-section for each volume is 38 μm² per μm³ and ε is −3.3 + 4.5i for the polarisation that absorbs most. By 5 eV that cross-section has risen further, to 61. The sphere's plasmon needs ε₁ near −3.5 and a small ε₂.", "From 1.88 eV to 1.98 eV, ε₁ is negative for one polarisation and positive for another. But to count as hyperbolic it has to be larger in size than ε₂ in both, and no such range is 0.05 eV wide. Within that stretch it comes nearest at 1.92 eV, where ε is 0.30 + 5.2i along a, −0.85 + 6.7i along b and 0.79 + 5.5i along c."]}, "run_times": {"this_property": ["r²SCAN single point with independent-particle optics (12 atoms, 432 k-points, 141 bands, k·p interpolation between the k-points): 2.7 min on 4 vCPUs (AMD EPYC)."]}}